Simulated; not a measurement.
{"material": "NaNb₀.₇₅Sb₀.₂₅O₃/K₀.₅Ag₀.₅NbO₃ on K₀.₅Ag₀.₅NbO₃(001)", "family": "junctions of perovskite oxides", "design": {"substrate": "K0.5Ag0.5NbO3", "face": "001", "first": "NaNb0.75Sb0.25O3", "second": "K0.5Ag0.5NbO3"}, "junction": "NaNb₀.₇₅Sb₀.₂₅O₃/K₀.₅Ag₀.₅NbO₃ on K₀.₅Ag₀.₅NbO₃(001)", "structure": "perovskite", "substrate": "K₀.₅Ag₀.₅NbO₃", "face": "(001)", "method": {"program": "dft", "version": "0.2.0 for most permittivities and relaxations of superlattices", "settings": "PAW at 520 eV. Each layer is relaxed in r²SCAN as a strained bulk crystal. Its band edges are those of a dielectric-dependent hybrid, which is PBE0 with its share of exact exchange set once to the inverse of the layer's electronic permittivity in r²SCAN. r²SCAN adds the shifts from a finer k-mesh and from spin–orbit coupling. The potentials at the atoms of an r²SCAN superlattice line up the two layers, whose middles are held while the interfaces relax, and the barriers are the mean of its two interfaces'."}, "check_against_measurements": {"summary": "The barrier for holes was compared with five measured junctions (Schafranek et al., 2011; Treske et al., 2015; Baniecki et al., 2017; Kim et al., 2019; Hoffmann et al., 2026), which are too few for a verdict. Two of the five are photoemission values that their authors think 0.3 and 0.4 eV too small, and two more junctions were left out since laboratories disagree. Its mean error was 0.58 eV in a value, more than the measured values' mean size of 0.34 eV, and 0.43 eV in a change between two junctions, which beats predicting no change (0.73 eV) only through one of the five. Two barriers calculated as 1.1 eV were measured as 0.16 and 0.30 eV, and one calculated as −0.54 eV as 0.15 eV. HSE06, which hadn't been chosen beforehand, did better on the same five, with 0.37 eV in a value and 0.16 eV in a change. The barrier for electrons did worse than predicting no change, with a mean error of 1.2 eV on six junctions, whose values were derived from valence offsets and gaps, or from tunnelling fits that their authors call underestimates (Kim et al., 2017 and 2019; Cho et al., 2021). Alloys and the gaps are unchecked.", "properties": {"barrier for holes": {"bar": "missed, with too few cases, an error in a change of 0.43 eV, against a bar of 0.35 and 0.73 for predicting no change, and an error in a value of 0.58 eV, against a bar of 0.17", "least_change_taken_as_resolved": "0.75 eV"}}, "failed": {"barrier for electrons": "an error in a change of 0.83 eV, against a bar of 0.13 and 0.27 for predicting no change"}}, "warnings": "An alloy is one small ordered cell, the interfaces are undoped, and the atoms don't vibrate. Whether a layer could be grown, or would relax its strain, separate or take another structure, is untested. Each bulk layer keeps a centre of inversion, so a ferroelectric is calculated unpolarised. The superlattice's free planes can polarise. In five junctions with a titanate, barring their moves in the plane changed the r²SCAN line-up by up to 0.05 eV. Relaxed in the DFT code's r²SCAN, eleven alloys' lattice constants lay from 0.1% below to 0.8% above the interpolated ones, so an alloy's strains can be out by that much. Two B cations in equal amounts are in rock-salt order, whose gap may be far from a random alloy's. The layers share an AO plane at one interface and a BO₂ plane at the other, and the barriers are the mean of the two. Those planes leave no charge even where the cations' valences differ, so any electron gas is left out.", "definitions": "The barrier for electrons is the second layer's conduction edge less the first's, and that for holes is the first's valence edge less the second's. Of the four methods, the last is the result, and the only one that the check against measurements speaks of. The substrate only sets the lattice in the plane. Strain is positive under tension, against a lattice that in an alloy is interpolated linearly between calculated ones.", "barriers_from_the_first_layer_into_the_second_eV": {"r²SCAN": {"electrons": -0.162, "holes": -0.188}, "HSE06": {"electrons": -0.171, "holes": -0.183}, "dielectric-dependent hybrid": {"electrons": -0.269, "holes": -0.412}, "that hybrid with spin–orbit coupling": {"electrons": -0.278, "holes": -0.428}}, "calculated_alignment": "straddling (type I)", "layers": [{"material": "NaNb₀.₇₅Sb₀.₂₅O₃", "is_an_ordered_model_of_an_alloy": true, "strains_along_the_cell_vectors_in_the_plane_percent": [2.34, 2.34], "principal_strains_in_the_plane_percent": [2.34, 2.34], "strain_along_the_growth_percent": -0.51, "mean_bonds_A": {"Nb–O": 1.993, "Sb–O": 1.993}, "mean_B_O_B_angles_degrees": {"in the plane": 162.3, "across the plane": 155.9}, "electronic_permittivity_r2scan": 4.97, "share_of_exact_exchange": 0.201, "orbitals_of_the_edges_r2scan": {"valence": {"O 2p": 0.998}, "conduction": {"O 2p": 0.015, "Nb 4d": 0.981}}, "gap_eV": {"r²SCAN": 2.213, "HSE06": 3.111, "dielectric-dependent hybrid": 3.439, "that hybrid with spin–orbit coupling": 3.437}, "structure_before_relaxing_A": {"symbols": ["O", "O", "O", "O", "O", "O", "O", "O", "O", "O", "O", "O", "Nb", "Nb", "Nb", "Sb", "Na", "Na", "Na", "Na"], "cell": [[5.603, 0.0, 0.0], [0.0, 5.603, 0.0], [0.0, 0.0, 7.636377]], "positions": [[1.260675, 1.540825, -0.190905], [4.062175, 1.260675, 0.190905], [1.540825, 4.342325, -0.190905], [4.342325, 4.062175, 0.190905], [0.280157, 0.0, 1.909094], [2.521343, 2.8015, 1.909094], [1.260675, 1.540825, 4.009093], [4.062175, 1.260675, 3.627284], [1.540825, 4.342325, 4.009093], [4.342325, 4.062175, 3.627284], [-0.280157, 0.0, 5.727283], [3.081657, 2.8015, 5.727283], [0.0, 0.0, 0.0], [2.8015, 2.8015, 0.0], [0.0, 0.0, 3.818188], [2.8015, 2.8015, 3.818188], [2.8015, 0.0, 1.909094], [0.0, 2.8015, 1.909094], [2.8015, 0.0, 5.727283], [0.0, 2.8015, 5.727283]]}, "structure_after_relaxing_A": {"symbols": ["O", "O", "O", "O", "O", "O", "O", "O", "O", "O", "O", "O", "Nb", "Nb", "Nb", "Sb", "Na", "Na", "Na", "Na"], "cell": [[5.603, 0.0, 0.0], [0.0, 5.603, 0.0], [0.000659, 0.002221, 7.703311]], "positions": [[1.320857, 1.483762, 7.429271], [4.121297, 1.322887, 0.277315], [1.482362, 4.282335, 7.425996], [4.282802, 4.121459, 0.27404], [0.399206, 0.031448, 1.926838], [2.380678, 2.840367, 1.930343], [1.322757, 1.480632, 4.149144], [4.122915, 1.32528, 3.552326], [1.480743, 4.279941, 4.150985], [4.280901, 4.12459, 3.554167], [5.204452, -0.029227, 5.776474], [3.22298, 2.764854, 5.772968], [-0.0, 0.0, -0.0], [2.8015, 2.8015, -0.0], [0.000329, 0.001111, 3.851656], [2.801829, 2.802611, 3.851656], [2.845336, -0.067707, 1.92143], [-0.04384, 2.735116, 1.922209], [2.758322, 0.069928, 5.781881], [0.044499, 2.870106, 5.781102]]}}, {"material": "K₀.₅Ag₀.₅NbO₃", "is_an_ordered_model_of_an_alloy": true, "strains_along_the_cell_vectors_in_the_plane_percent": [0.0, 0.0], "principal_strains_in_the_plane_percent": [0.0, 0.0], "strain_along_the_growth_percent": 0.51, "mean_bonds_A": {"Nb–O": 1.986}, "mean_B_O_B_angles_degrees": {"in the plane": 175.0, "across the plane": 174.5}, "electronic_permittivity_r2scan": 6.21, "share_of_exact_exchange": 0.161, "orbitals_of_the_edges_r2scan": {"valence": {"O 2p": 0.817, "Ag 4d": 0.181}, "conduction": {"Nb 4d": 1.0}}, "gap_eV": {"r²SCAN": 1.863, "HSE06": 2.756, "dielectric-dependent hybrid": 2.758, "that hybrid with spin–orbit coupling": 2.731}, "structure_before_relaxing_A": {"symbols": ["O", "O", "O", "O", "O", "O", "O", "O", "O", "O", "O", "O", "Nb", "Nb", "Nb", "Nb", "K", "Ag", "K", "Ag"], "cell": [[5.603, 0.0, 0.0], [0.0, 5.603, 0.0], [0.0, 0.0, 7.924]], "positions": [[1.260675, 1.540825, -0.198096], [4.062175, 1.260675, 0.198096], [1.540825, 4.342325, -0.198096], [4.342325, 4.062175, 0.198096], [0.280156, 0.0, 1.981], [2.521344, 2.8015, 1.981], [1.260675, 1.540825, 4.160096], [4.062175, 1.260675, 3.763904], [1.540825, 4.342325, 4.160096], [4.342325, 4.062175, 3.763904], [-0.280156, 0.0, 5.943], [3.081656, 2.8015, 5.943], [0.0, 0.0, 0.0], [2.8015, 2.8015, 0.0], [0.0, 0.0, 3.962], [2.8015, 2.8015, 3.962], [2.8015, 0.0, 1.981], [0.0, 2.8015, 1.981], [2.8015, 0.0, 5.943], [0.0, 2.8015, 5.943]]}, "structure_after_relaxing_A": {"symbols": ["O", "O", "O", "O", "O", "O", "O", "O", "O", "O", "O", "O", "Nb", "Nb", "Nb", "Nb", "K", "Ag", "K", "Ag"], "cell": [[5.603, 0.0, 0.0], [0.0, 5.603, 0.0], [0.0, 0.0, 7.964309]], "positions": [[1.358058, 1.443508, 7.86889], [4.159883, 1.35847, 0.001757], [1.443117, 4.24453, 7.962552], [4.244942, 4.159492, 0.095419], [0.054377, 0.077967, 1.991077], [2.720238, 2.749438, 1.991077], [1.358058, 1.443508, 4.077573], [4.159883, 1.35847, 3.980398], [1.443117, 4.24453, 3.983911], [4.244942, 4.159492, 3.886736], [5.548623, -0.077967, 5.973231], [2.882762, 2.853562, 5.973231], [-0.0, -0.0, -0.0], [2.8015, 2.8015, -0.0], [-0.0, -0.0, 3.982154], [2.8015, 2.8015, 3.982154], [2.805236, -0.004388, 1.991077], [0.003071, 2.797601, 1.991077], [2.797764, 0.004388, 5.973231], [-0.003071, 2.805399, 5.973231]]}}], "superlattice": {"thicknesses_A": {"K₀.₅Ag₀.₅NbO₃": 21.9, "NaNb₀.₇₅Sb₀.₂₅O₃": 25.0}, "atoms_held": [1, 3, 6, 8, 11, 14, 17, 20, 23, 26, 29, 31, 34, 36, 39, 42, 45, 48, 51, 53, 56, 59, 63, 66, 70, 73, 76, 79, 82, 85, 89, 92, 95, 98, 102, 105, 108, 111, 115, 118], "structure_before_relaxing_A": {"symbols": ["O", "O", "O", "O", "O", "O", "O", "O", "O", "O", "O", "O", "O", "O", "O", "O", "O", "O", "O", "O", "O", "O", "O", "O", "O", "O", "O", "O", "O", "O", "O", "O", "O", "Nb", "Nb", "Nb", "Nb", "Nb", "Nb", "Nb", "Nb", "Nb", "Nb", "Nb", "K", "K", "K", "Ag", "Ag", "Ag", "K", "K", "Ag", "Ag", "Ag", "O", "O", "O", "O", "O", "O", "O", "O", "O", "O", "O", "O", "O", "O", "O", "O", "O", "O", "O", "O", "O", "O", "O", "O", "O", "O", "O", "O", "O", "O", "O", "O", "O", "O", "O", "O", "O", "O", "O", "Nb", "Nb", "Nb", "Nb", "Nb", "Nb", "Nb", "Nb", "Nb", "Nb", "Sb", "Sb", "Sb", "Na", "Na", "Na", "Na", "Na", "Na", "Na", "Na", "Na", "Na", "Na", "Na", "Na"], "cell": [[5.603, 0.0, 0.0], [0.0, 5.603, 0.0], [0.002142, 0.007218, 46.937611]], "positions": [[1.3602, 1.450726, 46.842192], [1.358058, 1.443508, 7.86889], [1.358058, 1.443508, 15.833199], [4.159883, 1.35847, 7.966066], [4.159883, 1.35847, 15.930375], [1.445259, 4.251748, 46.935854], [1.443117, 4.24453, 7.962552], [1.443117, 4.24453, 15.926861], [4.244942, 4.159492, 8.059728], [4.244942, 4.159492, 16.024037], [0.054377, 0.077967, 1.991077], [0.054377, 0.077967, 9.955386], [0.054377, 0.077967, 17.919695], [2.720238, 2.749438, 1.991077], [2.720238, 2.749438, 9.955386], [2.720238, 2.749438, 17.919695], [1.358058, 1.443508, 4.077573], [1.358058, 1.443508, 12.041882], [1.358058, 1.443508, 20.006191], [4.159883, 1.35847, 3.980398], [4.159883, 1.35847, 11.944707], [4.159883, 1.35847, 19.909016], [1.443117, 4.24453, 3.983911], [1.443117, 4.24453, 11.94822], [1.443117, 4.24453, 19.912529], [4.244942, 4.159492, 3.886736], [4.244942, 4.159492, 11.851045], [4.244942, 4.159492, 19.815354], [5.548623, 5.525033, 5.973231], [5.548623, 5.525033, 13.93754], [2.882762, 2.853562, 5.973231], [2.882762, 2.853562, 13.93754], [2.882762, 2.853562, 21.901849], [-0.0, -0.0, 0.0], [5.603, 5.603, 7.964309], [5.603, 5.603, 15.928618], [2.8015, 2.8015, 7.964309], [2.8015, 2.8015, 15.928618], [5.603, 5.603, 3.982154], [5.603, 5.603, 11.946463], [5.603, 5.603, 19.910772], [2.8015, 2.8015, 3.982154], [2.8015, 2.8015, 11.946463], [2.8015, 2.8015, 19.910772], [2.805236, 5.598612, 1.991077], [2.805236, 5.598612, 9.955386], [2.805236, 5.598612, 17.919695], [0.003071, 2.797601, 1.991077], [0.003071, 2.797601, 9.955386], [0.003071, 2.797601, 17.919695], [2.797764, 0.004388, 5.973231], [2.797764, 0.004388, 13.93754], [5.599929, 2.805399, 5.973231], [5.599929, 2.805399, 13.93754], [5.599929, 2.805399, 21.901849], [1.320363, 1.482096, 23.553637], [1.321022, 1.484317, 31.256948], [1.321681, 1.486538, 38.960259], [4.121462, 1.323442, 24.104992], [4.122121, 1.325663, 31.808303], [4.12278, 1.327884, 39.511614], [4.121297, 1.322887, 0.277315], [1.481868, 4.280669, 23.550362], [1.482527, 4.28289, 31.253673], [1.483186, 4.285111, 38.956984], [4.282967, 4.122014, 24.101717], [4.283626, 4.124235, 31.805028], [4.284285, 4.126456, 39.508339], [4.282802, 4.121459, 0.27404], [0.399371, 0.032003, 25.754515], [0.40003, 0.034224, 33.457826], [0.400689, 0.036445, 41.161137], [2.380843, 2.840922, 25.75802], [2.381502, 2.843143, 33.461331], [2.382161, 2.845364, 41.164642], [1.322922, 1.481187, 27.976821], [1.323581, 1.483408, 35.680132], [1.32424, 1.485629, 43.383443], [4.12308, 1.325835, 27.380003], [4.123739, 1.328056, 35.083314], [4.124398, 1.330277, 42.786625], [1.480908, 4.280496, 27.978662], [1.481567, 4.282717, 35.681973], [1.482226, 4.284938, 43.385284], [4.281066, 4.125145, 27.381844], [4.281725, 4.127366, 35.085155], [4.282384, 4.129587, 42.788466], [5.203958, 5.572107, 21.90084], [5.204617, 5.574328, 29.604151], [5.205276, 5.576549, 37.307462], [5.205935, 5.57877, 45.010773], [3.223145, 2.765409, 29.600645], [3.223804, 2.76763, 37.303956], [3.224463, 2.769851, 45.007267], [5.603165, 5.603555, 23.827677], [5.603824, 5.605776, 31.530988], [5.604483, 5.607997, 39.234299], [2.801665, 2.802055, 23.827677], [2.802324, 2.804276, 31.530988], [2.802983, 2.806497, 39.234299], [2.8015, 2.8015, -0.0], [5.603494, 5.604666, 27.679333], [5.604153, 5.606887, 35.382644], [5.604812, 5.609108, 43.085955], [2.801994, 2.803166, 27.679333], [2.802653, 2.805387, 35.382644], [2.803312, 2.807608, 43.085955], [2.845501, 5.535848, 25.749107], [2.84616, 5.538069, 33.452418], [2.846819, 5.54029, 41.155729], [5.559325, 2.735671, 25.749886], [5.559984, 2.737892, 33.453197], [5.560643, 2.740113, 41.156508], [2.757828, 0.068262, 21.906247], [2.758487, 0.070483, 29.609558], [2.759146, 0.072704, 37.312869], [2.759805, 0.074925, 45.01618], [0.044664, 2.870661, 29.608779], [0.045323, 2.872882, 37.31209], [0.045982, 2.875103, 45.015401]]}, "structure_after_relaxing_A": {"symbols": ["O", "O", "O", "O", "O", "O", "O", "O", "O", "O", "O", "O", "O", "O", "O", "O", "O", "O", "O", "O", "O", "O", "O", "O", "O", "O", "O", "O", "O", "O", "O", "O", "O", "Nb", "Nb", "Nb", "Nb", "Nb", "Nb", "Nb", "Nb", "Nb", "Nb", "Nb", "K", "K", "K", "Ag", "Ag", "Ag", "K", "K", "Ag", "Ag", "Ag", "O", "O", "O", "O", "O", "O", "O", "O", "O", "O", "O", "O", "O", "O", "O", "O", "O", "O", "O", "O", "O", "O", "O", "O", "O", "O", "O", "O", "O", "O", "O", "O", "O", "O", "O", "O", "O", "O", "O", "Nb", "Nb", "Nb", "Nb", "Nb", "Nb", "Nb", "Nb", "Nb", "Nb", "Sb", "Sb", "Sb", "Na", "Na", "Na", "Na", "Na", "Na", "Na", "Na", "Na", "Na", "Na", "Na", "Na"], "cell": [[5.603, 0.0, 0.0], [0.0, 5.603, 0.0], [0.002142, 0.007218, 46.937611]], "positions": [[1.279996, 1.512597, 46.708467], [1.358058, 1.443508, 7.86889], [1.300344, 1.515681, 15.778235], [4.159883, 1.35847, 7.966066], [4.12569, 1.369367, 15.959626], [1.58287, 4.339493, 46.761713], [1.443117, 4.24453, 7.962552], [1.482317, 4.316572, 15.919429], [4.244942, 4.159492, 8.059728], [4.252103, 4.169516, 16.059605], [0.130825, 0.119152, 2.00275], [0.054377, 0.077967, 9.955386], [0.117682, 0.131668, 17.922681], [2.575809, 2.757623, 1.981577], [2.720238, 2.749438, 9.955386], [2.60097, 2.732976, 17.928458], [1.304535, 1.51116, 4.144686], [1.358058, 1.443508, 12.041882], [1.303571, 1.48176, 20.138022], [4.12448, 1.375085, 3.934764], [4.159883, 1.35847, 11.944707], [4.051235, 1.211329, 19.885652], [1.475637, 4.312763, 4.017599], [1.443117, 4.24453, 11.94822], [1.592905, 4.32758, 20.047001], [4.245939, 4.171865, 3.848816], [4.244942, 4.159492, 11.851045], [4.393871, 4.005714, 19.628946], [5.522473, 5.544314, 5.97253], [5.548623, 5.525033, 13.93754], [2.908329, 2.862521, 5.972896], [2.882762, 2.853562, 13.93754], [3.133541, 2.875527, 21.875484], [-0.017505, 0.154811, 0.005358], [5.603, 5.603, 7.964309], [5.616493, 5.494602, 15.942577], [2.8015, 2.8015, 7.964309], [2.788155, 2.699712, 15.925217], [5.608176, 5.486804, 3.97599], [5.603, 5.603, 11.946463], [5.593419, 5.733999, 19.929054], [2.778467, 2.697208, 3.98821], [2.8015, 2.8015, 11.946463], [2.853324, 2.926152, 19.9004], [2.802754, 5.590901, 2.003993], [2.805236, 5.598612, 9.955386], [2.812542, 5.589669, 17.916011], [0.0268, 2.785682, 2.015293], [0.003071, 2.797601, 9.955386], [0.040579, 2.779853, 17.903396], [2.799068, -0.013516, 5.98469], [2.797764, 0.004388, 13.93754], [5.572549, 2.756306, 5.995323], [5.599929, 2.805399, 13.93754], [5.612743, 2.831596, 21.84415], [1.238899, 1.59486, 23.511697], [1.321022, 1.484317, 31.256948], [1.25129, 1.59053, 38.949275], [4.012733, 1.216323, 23.999683], [4.122121, 1.325663, 31.808303], [4.02256, 1.261673, 39.509894], [4.051664, 1.228459, 0.07288], [1.65108, 4.435259, 23.646769], [1.482527, 4.28289, 31.253673], [1.558668, 4.390367, 38.967858], [4.428497, 4.022859, 24.135011], [4.283626, 4.124235, 31.805028], [4.387263, 4.060281, 39.512892], [4.399719, 4.001659, 0.269349], [0.366987, 0.131262, 25.736], [0.40003, 0.034224, 33.457826], [0.379271, 0.125874, 41.154211], [2.415562, 2.833472, 25.745886], [2.381502, 2.843143, 33.461331], [2.397842, 2.88446, 41.158693], [1.286356, 1.516095, 27.976717], [1.323581, 1.483408, 35.680132], [1.2549, 1.567799, 43.383741], [4.080733, 1.273419, 27.397726], [4.123739, 1.328056, 35.083314], [4.056899, 1.275041, 42.84585], [1.524959, 4.316248, 27.927417], [1.481567, 4.282717, 35.681973], [1.557009, 4.372372, 43.32199], [4.331994, 4.076601, 27.376928], [4.281725, 4.127366, 35.085155], [4.349821, 4.081129, 42.780997], [5.320568, 5.429815, 21.858844], [5.218224, 5.561502, 29.597475], [5.205276, 5.576549, 37.307462], [5.286462, 5.475994, 45.018346], [3.215561, 2.773203, 29.596448], [3.223804, 2.76763, 37.303956], [3.170958, 2.81338, 45.002947], [5.655068, 5.404166, 23.820866], [5.603824, 5.605776, 31.530988], [5.622461, 5.449659, 39.235365], [2.790351, 2.632131, 23.806905], [2.802324, 2.804276, 31.530988], [2.78372, 2.647095, 39.231941], [2.844464, 2.944592, 0.014811], [5.605771, 5.587721, 27.670212], [5.604153, 5.606887, 35.382644], [5.613566, 5.611554, 43.083529], [2.806279, 2.78367, 27.670279], [2.802653, 2.805387, 35.382644], [2.802, 2.819467, 43.080612], [2.851005, 5.407462, 25.733306], [2.84616, 5.538069, 33.452418], [2.841242, 5.426961, 41.175222], [5.575729, 2.584941, 25.758217], [5.559984, 2.737892, 33.453197], [5.567122, 2.6176, 41.171195], [2.828463, 0.026101, 21.851462], [2.762761, 0.07448, 29.597089], [2.759146, 0.072704, 37.312869], [2.782947, 0.183122, 45.001742], [0.041464, 2.870522, 29.607027], [0.045323, 2.872882, 37.31209], [0.036941, 2.988197, 45.035388]]}}, "run_times": ["r²SCAN relaxation of a strained layer in the DFT code, 4 runs (20 atoms): 39 to 72 s each on 16 vCPUs (AMD EPYC, Intel Xeon).", "r²SCAN bands and permittivity of a strained layer in the DFT code, 2 runs (20 atoms): 101 to 169 s each on 16 vCPUs (Intel Xeon).", "r²SCAN, HSE06, dielectric-dependent hybrid and spin–orbit levels of a strained layer in the DFT code, 2 runs (20 atoms): 185 to 316 s each on 16 vCPUs (AMD EPYC).", "r²SCAN relaxation of the superlattice (120 atoms): 637 s on 16 vCPUs (Intel Xeon)."]}